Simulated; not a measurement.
{"formula": "RbH", "space_group": "Fm-3m", "property": "point defect", "of": {"defect": "Sr on Rb's site"}, "method": {"name": "r²SCAN+rVV10 supercell at one k-point, searched from several starting structures in PBEsol, corrected for its size, and set against HSE06's band edges", "program": "VASP 6.6.1, with our DFT code for the band edges and the permittivity, and pydefect 0.10.1 for the correction"}, "notes": ["Charges from +1 to −1 were calculated, in a supercell of 54 atoms whose images lie 12.6 Å apart. There, at one mean-value k-point, away from Γ, VASP relaxed nine defect structures with PBEsol, and then, with r²SCAN+rVV10, the best at each charge that the defect held. A relaxation stops, often at its first step in the second functional, once it is predicted to gain under 4 meV more in the first or 8 meV in the second, and that gain is counted. One that runs out of steps may have up to 50 meV left. The size correction (after Kumagai and Oba) uses a static permittivity of 7.2.", "The remaining notes are on the crystal's structure and ground state.", "The gap in r²SCAN+rVV10 is typically 20 to 30% too narrow, by our tests."], "caution": "Some of these results are doubtful; see the notes after them.", "structure": {"cell": {"a": 5.948}, "sites": [["Rb", "4a", 0, 0, 0], ["H", "4b", 0.5, 0.5, 0.5]], "relaxed_in": "r²SCAN+rVV10", "starting_structure": "a measured one, of the deuterated compound, from the Crystallography Open Database"}, "values": {"host_band_gap_eV": 3.9, "stable_charges": [1, 0], "transition_levels": [{"charges": "+1/0", "above_valence_band_eV": 3.77, "below_conduction_band_eV": 0.13, "kind": "shallow donor"}], "formation_energy_with_fermi_level_at_valence_band_top_eV": {"+1": -2.3, "0": 1.47}, "formation_energy_with_fermi_level_in_mid_gap_eV": -0.35, "growth_for_these_energies": {"chemical_potentials_from_elements_at_0_K_eV": {"Sr": -0.94, "Rb": 0.0}, "in_equilibrium_with": ["elemental Rb", "solid SrH₂ from the Materials Project"]}}, "ground_state": {"method": "r²SCAN+rVV10", "program": "our DFT code", "energy_above_hull_meV_per_atom": 0, "magnetic_order": "none"}, "notes_on_the_results": {"notes": ["Aligned by the mean electrostatic potential, HSE06's valence-band top lies 0.43 eV below r²SCAN+rVV10's, and its conduction-band bottom 0.26 eV above r²SCAN+rVV10's, whose gap is 3.22 eV with the supercell's settings. Unless it is said below, a deep level stays put while those edges move, so its depth changes by that edge's shift.", "The level (+1/0) is shallow: no deeper state of its electron was found by a search that began in PBEsol, and a hydrogen-like model with a calculated band mass of 0.48 free-electron masses binds it by roughly 0.13 eV.", "At a charge of +1, it has 6 H at 2.53 to 2.56 Å, where Rb had 6 H at 2.97 Å.", "By these energies the crystal can't form from H₂ at 1000 K and 1 bar (−0.71 eV for H), so the growth that needs the least of that gas is taken, whether or not it is the best.", "At a charge of −1 the extra electrons spread widely from each of the search's usual starting structures that settled in PBEsol, whose conduction band lies too low. So three distorted starting structures were relaxed again at a k-point where that band lies 0.61 eV higher. The lowest structure that kept those electrons localised gave no such state back at the usual k-point, with its atoms held. A DX centre isn't ruled out.", "With the Fermi level less than 2.30 eV above the valence-band top its energy is below zero, so it would form until it had pushed the Fermi level back.", "Only the nearest neighbours are listed, so longer bonds may be left out. HSE06 often makes so wide a gap too narrow, by a few tenths of an eV or, in the widest, by over 2 eV, so levels may lie further from one edge or both than is given, and one just inside the true gap may be missed. The edges' error also passes into the formation energies of charged states, and of those with a shallow or localised carrier.", "The remaining notes are on the crystal's structure and ground state.", "Learned potentials relaxed some other structures of this formula and put them higher, and DFT didn't calculate them, so one may still be lower."], "on_the_method": {"known_error": "Twenty donors' levels were 0.15 eV from measured ones on average, but the seven deeper than 0.1 eV were 0.4 off and the worst 1.4; formation energies were 0.5 eV off for Schottky and Frenkel pairs, nearly all in halides, and a like calculation of neutral oxygen vacancies was 0.8 eV off."}}, "run_times": {"this_property": ["Our DFT code, r²SCAN single point, 2 runs (2 atoms): 3 s (6×6×6 k-mesh) and 4 s (9×9×9 k-mesh) on 4 vCPUs (AMD EPYC).", "Our DFT code, r²SCAN single point with band energies, 2 runs (2 atoms, 6×6×6 k-mesh): 4 s (bands at 47 k-points) and 4 s (bands at 3 k-points) on 4 vCPUs.", "Our DFT code, HSE06 single point with band energies (2 atoms, 5×5×5 k-mesh, bands at 1 k-point): 5 s on 16 vCPUs (AMD EPYC).", "Our DFT code, r²SCAN single point with band energies (2 atoms, 7×7×7 k-mesh, bands at 4 k-points): 4 s on 4 vCPUs (AMD EPYC).", "Our DFT code, r²SCAN DFPT Γ-point phonons, permittivity and Born charges with their ground state (2 atoms, 6×6×6 k-mesh, further k-points of its own for the field's response): 8 s on 4 vCPUs (AMD EPYC).", "pydefect, finite-size charge corrections, 9 runs: 2 s each on 4 vCPUs (AMD EPYC), summing to 18 s.", "Its runs, timed or not, include those on the perfect crystal, and any on an element, but not those behind its hull of competing phases."]}}